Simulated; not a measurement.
{"formula": "Mg3SeS2", "space_group": "Immm", "property": "Seebeck coefficient against doping and temperature", "of": {"carriers": "electrons"}, "method": {"name": "Boltzmann equation at a constant relaxation time, on r²SCAN's bands with spin–orbit coupling", "program": "The DFT code and BoltzTraP2 26.3.1"}, "notes": ["BoltzTraP2 interpolated the bands from 326 k-points that symmetry leaves distinct, and misses further points near the edges by about 1 meV.", "Each mass is that of one parabolic band with as many electrons and the same conductivity or Seebeck coefficient.", "The values without an axis are for grains of all orientations side by side.", "While one sign of carrier conducts, the coefficient depends on how the relaxation time changes with energy, and not on its length. The second set of values has scattering in proportion to the density of states, which in doped crystals missed measurements by more, nearly always falling short, and sometimes had the wrong sign.", "The highest power factor is sought among the dopings of 10¹⁷ to 10²¹ per cm³ that give the coefficient the carriers' own sign, and leave the Fermi level within 0.5 eV of the gap.", "Doping only moves the Fermi level in the static crystal's bands, which is crude at 10²¹ per cm³. Phonon drag and polarons are left out, and whether the crystal can be so doped or so heated isn't calculated.", "The remaining notes are on the crystal's structure and ground state.", "The gap in r²SCAN is typically 20 to 30% too narrow, by our tests."], "caution": "Some of these results are doubtful; see the notes after them.", "values": {"net_doping_per_cm3": [1e+18, 1e+19, 1e+20, 1e+21], "seebeck_coefficient_microvolt_per_K": {"300 K": [-451, -258, -95, -24], "600 K": [-542, -346, -162, -47], "900 K": [-597, -399, -210, -68]}, "seebeck_coefficient_with_scattering_by_density_of_states_microvolt_per_K": {"300 K": [-398, -209, -65, -12], "600 K": [-492, -296, -121, -24], "900 K": [-545, -348, -162, -36]}, "seebeck_coefficient_by_axis_microvolt_per_K": {"a": {"300 K": [-452, -259, -96, -24], "600 K": [-543, -346, -162, -49], "900 K": [-597, -400, -210, -72]}, "b": {"300 K": [-449, -256, -95, -24], "600 K": [-541, -345, -162, -47], "900 K": [-596, -399, -209, -70]}, "c": {"300 K": [-453, -259, -96, -24], "600 K": [-543, -346, -163, -44], "900 K": [-597, -400, -210, -62]}}, "conductivity_over_relaxation_time_1e18_per_ohm_m_s": {"300 K": [0.082, 0.81, 7.9, 69], "600 K": [0.079, 0.79, 7.7, 68], "900 K": [0.077, 0.77, 7.5, 67]}, "conductivity_over_relaxation_time_by_axis_1e18_per_ohm_m_s": {"a": {"300 K": [0.081, 0.81, 7.9, 68], "600 K": [0.079, 0.79, 7.7, 68], "900 K": [0.076, 0.76, 7.5, 67]}, "b": {"300 K": [0.084, 0.84, 8.0, 69], "600 K": [0.08, 0.8, 7.8, 68], "900 K": [0.077, 0.77, 7.6, 67]}, "c": {"300 K": [0.08, 0.8, 7.9, 69], "600 K": [0.078, 0.78, 7.7, 68], "900 K": [0.076, 0.76, 7.5, 66]}}, "fermi_level_above_the_conduction_band_bottom_eV": {"300 K": [-0.07, 0.0, 0.1, 0.46], "600 K": [-0.19, -0.07, 0.08, 0.45], "900 K": [-0.34, -0.16, 0.04, 0.44]}, "conductivity_mass_in_electron_masses": {"300 K": [0.34, 0.35, 0.36, 0.41], "600 K": [0.36, 0.36, 0.36, 0.42], "900 K": [0.37, 0.37, 0.37, 0.42]}, "seebeck_mass_in_electron_masses": {"300 K": [0.72, 0.72, 0.73, 0.8], "600 K": [0.73, 0.73, 0.74, 0.79], "900 K": [0.74, 0.74, 0.75, 0.78]}, "highest_power_factor_over_relaxation_time_1e10_W_per_m_K2_s": {"300 K": 7.5, "600 K": 21, "900 K": 38}, "doping_at_that_power_factor_per_cm3": {"300 K": 6e+19, "600 K": 2e+20, "900 K": 3e+20}, "seebeck_coefficient_at_that_power_factor_microvolt_per_K": {"300 K": -129, "600 K": -131, "900 K": -133}, "gap_of_these_bands_eV": 2.93}, "structure": {"cell": {"a": 3.74, "b": 5.302, "c": 11.236}, "sites": [["Mg", "2a", 0, 0, 0], ["Mg", "4i", 0, 0, 0.3254], ["Se", "2d", 0.5, 0, 0.5], ["S", "4j", 0.5, 0, 0.1665]], "relaxed_in": "r²SCAN", "starting_structure": "a calculated one from the Alexandria database"}, "ground_state": {"method": "r²SCAN", "program": "dft", "energy_above_hull_meV_per_atom": 15, "magnetic_order": "none"}, "notes_on_the_results": {"notes": ["The bands have a gap of 2.93 eV, against a gap of 2.97 eV without spin–orbit coupling.", "Within 0.3 eV of their bottom, the conduction bands have minima at the zone-boundary point k = (0.5, 0, 0.5) (2 valleys) and at the zone-boundary point k = (0, 0, 1) (one valley, 0.01 eV higher). Here k is in the reciprocal axes of the conventional cell. Valleys with a barrier of under 15 meV between them count as one."], "on_the_method": {"known_error": "In our only tests with gaps over 1 eV in r²SCAN, on three oxides and TiCoSb, whose gaps reach 2.2 eV, it fell short of all 14 measured coefficients, typically by a third."}}, "run_times": {"this_property": ["r²SCAN+SOC single point with band energies, 3 runs (6 atoms, 72 k-points): from 8 s (bands at 65 k-points) to 12 s (bands at 141 k-points) on 16 vCPUs (AMD EPYC), summing to 30 s.", "BoltzTraP2, band interpolation and Boltzmann transport (6 atoms, 6 bands, 326 irreducible k-points): 9 s on 4 vCPUs (AMD EPYC).", "BoltzTraP2, band interpolation and search for valleys (6 atoms, 6 bands, 326 irreducible k-points): 5 s on 4 vCPUs (AMD EPYC).", "Together these used 8.9 vCPU-minutes."]}}